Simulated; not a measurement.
{"formula": "ZrFeAs2", "space_group": "P4/nmm", "property": "Bader charges", "method": {"name": "r²SCAN, with Bader's analysis of the density", "program": "our DFT code", "known_error": "In our tests on over 100 crystals, our DFT code's and VASP's mean charges of an element differed by 0.01 e in the median, and by about 0.3 e at most, in perchlorates, where our DFT code's match a calculation with all the electrons."}, "notes": ["Sites are numbered by element in the order of the structure's list, and are given only where an element's atoms differ by 0.05 e or more.", "A Bader charge is not an oxidation state: in a salt it's usually smaller, and in an alloy it also counts how the atoms share the space.", "Our own script averages the atoms' charges, and gives any maximum of the density on a bond between two like atoms of a non-metal or metalloid to those atoms.", "Electrons between the atoms, as in an electride, count as an atom's unless the density has a maximum there.", "The remaining notes are on the crystal's structure and ground state.", "r²SCAN puts the magnetic metals Cr, Fe and Co too low in energy beside many of their compounds, so one that has been made can seem unstable, most of all where that element is among its competing phases.", "In square sheets of Fe in tetrahedra, r²SCAN gives moments that are too large, and often a gap. Real crystals with such sheets are mostly metals, with smaller moments or, as in FeSe and LiFeAs, no magnetic order.", "r²SCAN can give a metal moments that are too large, or that the real one lacks, and can choose the wrong order."], "values": {"mean_charges_e": {"Zr": 1.65, "Fe": 0.3, "As": -0.98}, "charges_of_unlike_sites_e": {"As1": -0.64, "As2": -1.31}, "mean_basin_volumes_Å3": {"Zr": 13.9, "Fe": 12.6, "As": 20.5}}, "structure": {"origin_choice": 2, "cell": {"a": 3.743, "c": 9.641}, "sites": [["Zr", "2c", 0.25, 0.25, 0.2778], ["Fe", "2a", 0.75, 0.25, 0], ["As", "2b", 0.75, 0.25, 0.5], ["As", "2c", 0.25, 0.25, 0.824]], "relaxed_in": "r²SCAN", "starting_structure": "a calculated one from the Alexandria database"}, "ground_state": {"method": "r²SCAN", "program": "our DFT code", "energy_above_hull_meV_per_atom": 35, "magnetic_order": "antiferromagnetic"}, "run_times": {"this_property": ["Our DFT code, r²SCAN single point with Bader charges (16 atoms, 392 k-points, spin-polarised): 26 s on 16 vCPUs (AMD EPYC)."]}}